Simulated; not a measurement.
{"film": "amorphous silicon oxycarbide with 9% C and no H", "guest": "Ir", "charge": "+1", "method": "Plane-wave PAW DFT in our DFT code, at Γ, in fixed periodic cells with one added atom of the guest. Many starts were proposed by a learned potential, and r²SCAN found every structure here, with a cutoff of 330 eV, coarse grids and a held total spin. Energies are single points at those structures, with a free spin and the program's search for lower electronic states, in r²SCAN, r²SCAN+rVV10 and PBEsol at 570 eV, and in HSE06 and DD-PBE0 at 510 eV. (The cutoffs are smooth, and the program's warnings quote their upper ends, 10% higher.) Another method may prefer another site, spin or path than r²SCAN's. DD-PBE0 is PBE0 with 1/ε∞ of exact exchange, here 0.39. A full shell with a wide gap was tested for a magnetic state only in r²SCAN. There is no spin–orbit coupling, and no thermal or zero-point term. A cell's highest filled and lowest empty Kohn–Sham levels are given where they lie at the guest, shifted for its images, which can put them outside the gap.", "cells": "The film is modelled by 5 periodic cells, with no surface, which were chosen from 12 for a low energy and a wide gap. Each was built from chosen groups, with no dangling bond, by Wooten, Winer and Weaire's bond switching on our own rough springs, at a chosen 2.3 g/cm³, so its chemistry is assumed, and a deposited film has more defects. The learned potential PET-MAD-S 1.6 then relaxed each, with or without a brief anneal, and kept whichever of 50 or more local disturbances lowered it, and r²SCAN+rVV10 relaxed it to zero stress. This record uses 3 of them.", "check_against_measurements": "This film and charge haven't been checked. In the method's main check, which it missed, singly charged ions' barriers in SiO₂ and As₂Se₃ were about a quarter too low. Six looser comparisons were from 56% too low to 31% too high, and four disputed or doubtful measurements were missed by factors of 2 to 9.", "known_errors": "Cells' barriers scatter by a median 21% of their mean. A missed chain leaves a barrier too high, and a missed site too low. Searched twice as hard from another seed, 11 barriers under 2.8 eV moved by a mean of 7% (37% at worst). Higher ones are usually too high: 11 moved by a mean of 12% (39% at worst), mostly downwards. The RPA, at r²SCAN's structures, differed from 113 full shells' barriers by a mean of 4%, and VASP's r²SCAN from 14 barriers by 1%. In cells four times as large, 9 barriers at charge +1 moved by a mean of 1.4%, and 3 other saddles weren't found again. Real films have rarer and deeper traps, and other defects, than a few small cells do.", "film_alone": {"atoms_in_a_cell": {"Si": 42, "C": 10, "O": 64}, "density_g_per_cm3": 2.38, "r²SCAN_permittivity_at_Γ_as_a_median_of_three_cells": {"static": 4.67, "optical": 2.57}, "gap_at_Γ_eV": {"r²SCAN": 5.34, "r²SCAN+rVV10": 5.29, "PBEsol": 4.69, "HSE06": 6.15, "DD-PBE0": 8.11}}, "definitions": "A cell's barrier is the highest top on the lowest chain of hops found that takes the guest from its lowest site to a site at least 10 Å away, and counts from the lowest site. The search, in r²SCAN, pulled the guest from the low sites in many directions, ran elastic bands between some of them, converged the saddles that mattered, and relaxed to both sides of each. The other methods were run only at the first site and r²SCAN's one or two highest tops, so they can miss their own highest. It's that atom's own barrier, with no field and no other defect. The charge is the whole cell's, and the barrier has no correction for its images. The film's strain energy is that of its atoms as they stand, with the guest taken away, over the untouched film. Its lasting change compares the last site with the first, each emptied and relaxed. Two of the film's atoms count as bonded up to 0.33 Å over their covalent radii's sum, unless both are Si, Ge, B or P and they share two or more N, O or C neighbours. A bond is listed as broken or made only if their distance also changes by over 0.5 Å, and a metal's contacts with metals, Si or Ge aren't listed.", "this_charge's_mean_energy_over_the_stablest_at_mid-gap_eV": {"r²SCAN": 0.22, "HSE06": 0.05}, "mean_barrier_eV": {"r²SCAN": 4.01, "r²SCAN+rVV10": 3.99, "PBEsol": 3.79, "HSE06": 3.9, "DD-PBE0": 3.86}, "methods_spread_percent_of_r²SCAN's": 5, "methods_agree_on_the_cells'_order": false, "rates": {"about": "log₁₀ of the rate a second of such a move, from each method's mean barrier, with an assumed prefactor of 10¹³ a second, no field, and the film and the charge unchanged. An error of 0.2 eV is 1.5 powers of ten at 400 °C.", "100 °C": {"r²SCAN": -41.2, "r²SCAN+rVV10": -40.9, "PBEsol": -38.2, "HSE06": -39.7, "DD-PBE0": -39.1, "r²SCAN's_slowest_and_fastest_cells": [-48.9, -33.1]}, "400 °C": {"r²SCAN": -17.0, "r²SCAN+rVV10": -16.9, "PBEsol": -15.4, "HSE06": -16.2, "DD-PBE0": -15.9, "r²SCAN's_slowest_and_fastest_cells": [-21.3, -12.5]}}, "by_cell": {"cell 1": {"search": "11 paths that a learned potential proposed, 508 pulls (81 of them drawing together atoms of the film that had lost a bond) and 18 bands met 200 sites and 67 converged saddles, in 15,779 force calls, of which the last 7,545 gained little or nothing.", "barrier_eV": {"r²SCAN": 4.05, "r²SCAN+rVV10": 4.03, "PBEsol": 3.98, "HSE06": 3.78, "DD-PBE0": 3.51}, "r²SCAN": {"lowest_site": {"film's_bonds_changed": {"broken": {"Si–C": 2}}, "neighbours_Å": "C 2.05, Si 2.24, C 2.33, O 2.34, O 2.35, Si 2.47", "guest's_Bader_charge_e": -0.35, "cell's_moment_μB": 0, "highest_filled_level": {"over_the_film's_valence_edge_eV": -0.27, "share_on_the_guest": 0.47}, "lowest_empty_level": {"over_the_film's_valence_edge_eV": 2.64, "share_on_the_guest": 0.44}, "film's_strain_energy_eV": 5.48, "atoms_within_3.6_Å_of_the_guest_xyz": "C -1.77 0.96 0.39; Si 2.15 0.60 -0.23; C 0.40 0.92 2.11; O -0.93 -0.95 -1.93; O 2.05 -1.02 -0.54; Si 0.41 1.86 -1.58; Si -1.36 0.45 2.12; O -1.36 -1.21 2.07; O 2.07 1.68 -1.46; Si -1.63 2.76 0.16; O -0.22 1.31 -2.97; O 0.58 -2.93 1.30; Si -3.24 0.19 -0.35; Si -0.17 -0.28 -3.25; O -3.04 -1.43 -0.55; O 3.12 1.08 0.92; Si 0.50 2.79 2.02; O 1.38 -0.65 -3.21; Si -2.30 -1.97 -1.87; Si -0.80 -2.72 2.18"}, "highest_top": {"distance_from_the_lowest_site_Å": 5.2, "film's_bonds_changed_since_then": {"made": {"Si–C": 2}}, "neighbours_Å": "O 2.01, O 2.11, O 2.17, Si 2.42, O 2.44, O 2.66", "guest's_Bader_charge_e": 0.45, "cell's_moment_μB": 0, "highest_filled_level": {"over_the_film's_valence_edge_eV": 1.05, "share_on_the_guest": 0.79}, "lowest_empty_level": {"over_the_film's_valence_edge_eV": 2.64, "share_on_the_guest": 0.65}, "film's_strain_energy_eV": 1.04, "atoms_within_3.6_Å_of_the_guest_xyz": "O -0.69 0.01 -1.89; O 0.34 2.07 -0.25; O -1.19 -1.73 0.54; Si -0.62 1.68 -1.60; Si -0.63 -1.20 2.01; O 1.00 -1.11 1.93; O -1.05 0.32 2.42; Si 0.46 -0.94 -2.78; O 2.41 -2.01 0.00; O 0.16 -2.39 -2.11; Si 2.56 -1.54 1.55; C 2.23 -0.35 -2.55; O -1.95 2.54 -1.36"}, "hops": [{"top_eV": 3.8, "neighbours_at_the_top_Å": "O 2.05, O 2.07, Si 2.30, O 2.46, C 2.49", "next_site_eV": 2.35, "neighbours_there_Å": "O 2.03, O 2.04, O 2.07", "guest_moves_Å": 4.4, "film's_largest_move_Å": 1.2, "lesser_sites_passed": 2}, {"top_eV": 4.05, "neighbours_at_the_top_Å": "O 2.01, O 2.11, O 2.17, Si 2.42, O 2.44, O 2.66", "next_site_eV": 0.65, "neighbours_there_Å": "C 1.82, Si 2.28, Si 2.34", "guest_moves_Å": 6.1, "film's_largest_move_Å": 1.1, "lesser_sites_passed": 7}, {"top_eV": 3.04, "neighbours_at_the_top_Å": "C 1.82, Si 2.18, C 2.34, O 2.44, Si 2.53", "next_site_eV": 0.95, "neighbours_there_Å": "C 1.81, C 2.16, Si 2.27, Si 2.29, C 2.53", "guest_moves_Å": 1.8, "film's_largest_move_Å": 0.9}, {"top_eV": 3.07, "top_is": "the highest point of a pull or a band, as no saddle converged", "neighbours_at_the_top_Å": "C 1.98, C 2.15, Si 2.33, C 2.35, Si 2.37, Si 2.40", "next_site_eV": 1.17, "neighbours_there_Å": "C 1.87, C 2.13, Si 2.32, Si 2.35", "guest_moves_Å": 0.9, "film's_largest_move_Å": 1.8, "lesser_sites_passed": 1}, {"top_eV": 3.83, "top_is": "the highest point of a pull or a band, as no saddle converged", "neighbours_at_the_top_Å": "C 2.10, C 2.10, Si 2.29, Si 2.35, C 2.72", "next_site_eV": 1.19, "neighbours_there_Å": "C 2.05, C 2.08, O 2.15, Si 2.23, O 2.62", "guest_moves_Å": 1.9, "film's_largest_move_Å": 1.7, "lesser_sites_passed": 2}, {"top_eV": 3.14, "neighbours_at_the_top_Å": "O 2.10, C 2.11, C 2.13, O 2.30, Si 2.37, Si 2.52", "next_site_eV": 2.62, "neighbours_there_Å": "O 2.02, O 2.11, Si 2.20, C 2.23, Si 2.92", "guest_moves_Å": 2.3, "film's_largest_move_Å": 1.1, "lesser_sites_passed": 4}], "film's_bonds_changed_at_the_end": {"broken": {"Si–C": 1}, "made": {"Si–C": 2}}, "lasting_change_in_the_film_eV": 0.0}}, "cell 2": {"search": "13 paths that a learned potential proposed, 414 pulls (76 of them drawing together atoms of the film that had lost a bond) and 14 bands met 154 sites and 63 converged saddles, in 12,553 force calls, of which the last 7,119 gained little or nothing.", "barrier_eV": {"r²SCAN": 3.41, "r²SCAN+rVV10": 3.38, "PBEsol": 3.13, "HSE06": 3.53, "DD-PBE0": 3.72}, "r²SCAN": {"lowest_site": {"film's_bonds_changed": {"broken": {"Si–C": 3}, "made": {"Si–O": 2}}, "neighbours_Å": "C 2.10, Si 2.13, C 2.21, C 2.22, O 2.65", "guest's_Bader_charge_e": -0.32, "cell's_moment_μB": 0, "highest_filled_level": {"over_the_film's_valence_edge_eV": 1.06, "share_on_the_guest": 0.5}, "lowest_empty_level": {"over_the_film's_valence_edge_eV": 2.99, "share_on_the_guest": 0.41}, "film's_strain_energy_eV": 6.87, "atoms_within_3.6_Å_of_the_guest_xyz": "C -1.98 -0.51 -0.49; Si -0.26 -0.61 2.03; C -0.14 2.05 0.81; C 1.00 -1.93 -0.45; O 2.59 0.42 -0.32; O -0.29 -0.88 -2.78; Si 2.67 -1.24 -0.23; Si -1.79 -0.38 -2.35; O 1.12 0.20 2.81; Si 0.45 -2.22 -2.17; Si 0.71 1.90 2.48; O 0.61 -2.05 2.39; Si 0.45 -3.07 0.85; O 1.57 2.37 -1.55; Si 0.84 3.16 -0.33; Si -1.94 2.54 0.96; O -1.50 -0.49 2.99; Si -2.66 -2.07 0.32; O -1.85 1.25 -2.66"}, "highest_top": {"distance_from_the_lowest_site_Å": 2.1, "film's_bonds_changed_since_then": {"broken": {"Si–O": 3, "Si–C": 2}, "made": {"Si–C": 2, "Si–O": 1}}, "neighbours_Å": "O 2.02, C 2.19, Si 2.21, O 2.22, Si 2.22, C 2.25, Si 2.46, C 2.56", "guest's_Bader_charge_e": -0.4, "cell's_moment_μB": 0, "highest_filled_level": {"over_the_film's_valence_edge_eV": 1.02, "share_on_the_guest": 0.4}, "lowest_empty_level": {"over_the_film's_valence_edge_eV": 2.25, "share_on_the_guest": 0.16}, "film's_strain_energy_eV": 7.64, "atoms_within_3.6_Å_of_the_guest_xyz": "O -0.38 1.15 1.61; C -0.06 -2.14 -0.46; Si 0.85 1.77 -1.02; O 1.65 -0.81 1.24; Si -2.04 -0.56 -0.68; C -0.80 1.28 -1.67; Si 1.71 -1.76 -0.20; C 2.04 -0.35 -1.51; Si -1.96 1.42 1.70; C -2.96 -0.10 1.10; O 2.36 1.63 1.63; Si -0.82 -3.17 0.87; Si -0.71 -2.53 -2.15; Si 2.96 0.12 1.67; Si -2.47 2.05 -1.26; C 0.99 3.44 -0.27"}, "hops": [{"top_eV": 3.41, "neighbours_at_the_top_Å": "O 2.02, C 2.19, Si 2.21, O 2.22, Si 2.22, C 2.25, Si 2.46, C 2.56", "next_site_eV": 0.67, "neighbours_there_Å": "O 1.97, C 2.20, C 2.22, O 2.26, Si 2.29, Si 2.44", "guest_moves_Å": 3.0, "film's_largest_move_Å": 1.8, "lesser_sites_passed": 4}, {"top_eV": 2.89, "neighbours_at_the_top_Å": "C 1.80, Si 2.22, O 2.30, Si 3.08", "next_site_eV": 1.13, "neighbours_there_Å": "C 1.84, Si 2.23, Si 2.27, O 2.33", "guest_moves_Å": 3.4, "film's_largest_move_Å": 1.4, "lesser_sites_passed": 3}, {"top_eV": 2.6, "neighbours_at_the_top_Å": "C 1.99, O 2.07, Si 2.25, Si 2.29", "next_site_eV": 1.45, "neighbours_there_Å": "O 2.06, C 2.08, C 2.18, Si 2.23, Si 2.23", "guest_moves_Å": 1.0, "film's_largest_move_Å": 1.4, "lesser_sites_passed": 1}, {"top_eV": 2.91, "neighbours_at_the_top_Å": "C 2.05, Si 2.17, O 2.31, O 2.49, O 2.59", "next_site_eV": 1.43, "neighbours_there_Å": "O 2.03, C 2.09, Si 2.25, O 2.36, O 2.36, Si 2.55", "guest_moves_Å": 2.0, "film's_largest_move_Å": 0.7}, {"top_eV": 2.22, "neighbours_at_the_top_Å": "C 1.85, Si 2.23, O 2.42", "next_site_eV": 1.1, "neighbours_there_Å": "C 1.81, Si 2.29, Si 2.32", "guest_moves_Å": 1.7, "film's_largest_move_Å": 0.7, "lesser_sites_passed": 1}, {"top_eV": 2.83, "neighbours_at_the_top_Å": "O 2.14, O 2.51, C 2.74", "next_site_eV": 2.86, "neighbours_there_Å": "O 1.98, O 2.17, O 2.24", "guest_moves_Å": 2.8, "film's_largest_move_Å": 0.9, "lesser_sites_passed": 2}], "film's_bonds_changed_at_the_end": {"broken": {"Si–O": 2}, "made": {"Si–C": 3}}, "lasting_change_in_the_film_eV": 0.0}}, "cell 3": {"search": "11 paths that a learned potential proposed, 593 pulls (191 of them drawing together atoms of the film that had lost a bond) and 17 bands met 231 sites and 60 converged saddles, in 19,646 force calls, of which the last 7,198 gained little or nothing.", "barrier_eV": {"r²SCAN": 4.58, "r²SCAN+rVV10": 4.56, "PBEsol": 4.27, "HSE06": 4.39, "DD-PBE0": 4.35}, "r²SCAN": {"lowest_site": {"film's_bonds_changed": {"broken": {"Si–C": 2}, "made": {"Si–O": 1}}, "neighbours_Å": "C 2.02, C 2.11, Si 2.19, O 2.39", "guest's_Bader_charge_e": -0.33, "cell's_moment_μB": 0, "highest_filled_level": {"over_the_film's_valence_edge_eV": 0.33, "share_on_the_guest": 0.59}, "lowest_empty_level": {"over_the_film's_valence_edge_eV": 2.45, "share_on_the_guest": 0.49}, "film's_strain_energy_eV": 4.22, "atoms_within_3.6_Å_of_the_guest_xyz": "C 0.13 1.80 0.92; C -2.03 -0.45 0.35; Si 0.57 -0.95 1.89; O -1.24 1.40 -1.49; Si -2.25 0.04 -1.45; Si -1.15 2.50 -0.22; O -0.53 -2.44 1.63; O -1.53 -1.13 -2.41; Si -0.31 1.50 2.71; O 0.33 0.05 3.15; Si 1.85 2.49 0.83; Si -2.19 -2.14 1.08; O 2.76 1.81 -0.36; Si -2.84 0.87 1.52; O 1.95 -1.67 2.24; O -1.91 1.15 2.82"}, "highest_top": {"distance_from_the_lowest_site_Å": 7.4, "film's_bonds_changed_since_then": {"broken": {"Si–O": 1}, "made": {"Si–C": 2}}, "neighbours_Å": "O 1.98, O 2.01, O 2.26, O 2.35, Si 2.45", "guest's_Bader_charge_e": 0.48, "cell's_moment_μB": 0.0, "guest's_Hirshfeld_moment_μB": 0.03, "highest_filled_level": {"over_the_film's_valence_edge_eV": 0.57, "share_on_the_guest": 0.71}, "lowest_empty_level": {"over_the_film's_valence_edge_eV": 2.01, "share_on_the_guest": 0.66}, "film's_strain_energy_eV": 3.65, "atoms_within_3.6_Å_of_the_guest_xyz": "O 0.62 -1.88 0.15; O 0.47 -0.15 1.95; O -1.18 1.85 0.52; O 0.43 1.86 -1.37; Si 2.19 -0.83 -0.72; Si 0.25 2.60 0.08; Si 0.68 -1.83 1.79; C 1.54 2.43 1.36; Si 1.49 1.04 2.61; O 2.09 -1.23 -2.29; O -2.68 -1.02 1.90"}, "hops": [{"top_eV": 3.87, "neighbours_at_the_top_Å": "C 1.86, O 2.16, C 2.32, Si 2.33, Si 2.34, Si 2.36", "next_site_eV": 2.39, "neighbours_there_Å": "C 2.01, C 2.10, Si 2.29, Si 2.35, O 2.43", "guest_moves_Å": 2.3, "film's_largest_move_Å": 1.9, "lesser_sites_passed": 1}, {"top_eV": 3.41, "neighbours_at_the_top_Å": "C 1.96, C 2.00, Si 2.24, Si 2.90", "next_site_eV": 0.51, "neighbours_there_Å": "C 1.84, Si 2.24, C 2.25, Si 2.32, Si 2.71", "guest_moves_Å": 1.9, "film's_largest_move_Å": 1.8, "lesser_sites_passed": 1}, {"top_eV": 2.25, "neighbours_at_the_top_Å": "C 1.88, Si 2.32, O 2.33, C 2.53, O 2.64, Si 2.77, Si 2.79", "next_site_eV": 1.81, "neighbours_there_Å": "C 1.84, Si 2.32, O 2.40, Si 2.47, O 2.65, C 2.69", "guest_moves_Å": 0.6, "film's_largest_move_Å": 1.1}, {"top_eV": 4.08, "neighbours_at_the_top_Å": "O 1.89, O 2.07, Si 2.09, C 2.47", "next_site_eV": 3.23, "neighbours_there_Å": "O 1.96, O 2.03, O 2.14, Si 2.23", "guest_moves_Å": 2.9, "film's_largest_move_Å": 0.8, "lesser_sites_passed": 4}, {"top_eV": 4.58, "neighbours_at_the_top_Å": "O 1.98, O 2.01, O 2.26, O 2.35, Si 2.45", "next_site_eV": 4.02, "neighbours_there_Å": "O 2.04, O 2.05, O 2.05, Si 2.37, O 2.52", "guest_moves_Å": 1.1, "film's_largest_move_Å": 1.1}, {"top_eV": 4.31, "neighbours_at_the_top_Å": "O 2.00, O 2.23, O 2.37, O 2.44", "next_site_eV": 1.96, "neighbours_there_Å": "C 2.09, O 2.14, Si 2.17, O 2.18", "guest_moves_Å": 3.1, "film's_largest_move_Å": 0.6, "lesser_sites_passed": 3}], "film's_bonds_changed_at_the_end": {"made": {"Si–C": 1}}, "lasting_change_in_the_film_eV": 0.0}}}, "run_times": ["further relaxations at one charge, in r²SCAN at the searches' cutoff, in our DFT code, 3 runs (117 atoms): 78 to 104 s each on one H100.", "a stretch of the search for hops, in r²SCAN at the searches' cutoff, in our DFT code, 6 runs (117 atoms): 433 to 1,734 s each on one H100.", "searches for saddles and their ends with a learned potential, and not DFT, 6 runs (117 atoms): 382 to 632 s each on one shared H100.", "saddles from proposed paths, in r²SCAN at the searches' cutoff, in our DFT code, 3 runs (117 atoms): 287 to 346 s each on one H100.", "single points in r²SCAN, with the search for lower states, in our DFT code, 9 runs (116 to 117 atoms): 167 to 1,394 s each on 8 vCPUs (AMD EPYC 9755).", "single points in r²SCAN, then r²SCAN+rVV10, then PBEsol, with the search for lower states, in our DFT code, 6 runs (117 atoms): 214 to 597 s each on 8 vCPUs (AMD EPYC 9755).", "single points in HSE06, then DD-PBE0, with the search for lower states, in our DFT code, 5 runs (117 atoms): 33 to 64 s each on one H100.", "relaxations of the film with the guest taken out, in r²SCAN at the searches' cutoff, in our DFT code, 3 runs (116 atoms): 203 to 308 s each on 4 vCPUs (AMD EPYC 9755).", "single points in HSE06, then DD-PBE0, with the search for lower states, in our DFT code (117 atoms): 886 s on 16 vCPUs (AMD EPYC 9755).", "bands that could complete a lower chain, in r²SCAN at the searches' cutoff, in our DFT code (117 atoms): 24 s on one H100."]}